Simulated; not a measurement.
{"property": "XPS core-level shifts at a defect", "host": "monoclinic ZrO₂", "formula": "ZrO2", "space_group": "P2_1/c", "defect": "Hf on a site of Zr next to Y on a site of Zr", "symbol": "Hf_Zr–Y_Zr(-1)", "charge": -1, "series": ["Core-level shifts of Hf in monoclinic ZrO₂", "Core-level shifts of Y in monoclinic ZrO₂", "Core-level shifts of the host's atoms around a guest on a site of Zr next to Y on a site of Zr in monoclinic ZrO₂"], "method": "Every value is calculated by DFT, and not measured, in the plane-wave PAW program VASP 6.6.1. The cell has 144 sites, on a lattice from r²SCAN in our DFT code, with one mean-value k-point, a cutoff of 410 eV and the PAW files Hf_sv_GW, O, Y_sv and Zr_sv. The start is the lowest state of this charge in an earlier search of many sites, shapes and spins, in r²SCAN and HSE06. Its relaxation is in the meta-GGA r²SCAN, as a closed shell. That state's bonds, charges and core levels are used to choose at most three atoms, within 5.5 Å of the defect. On that structure, r²SCAN, the screened hybrid HSE06 and the GGA PBEsol give each one's binding energy as the difference of two total energies (ΔSCF), without and with a whole core hole. Its electron leaves the cell, the valence electrons relax, and the atoms and the other core electrons are held. The hole has no spin, and there is no spin–orbit coupling. Such an energy holds a constant of the PAW file, so only its shift is given, from a reference in the same supercell. Our own code aligns each cell with the perfect one by its far atoms' core levels, and takes out the potential of a charged defect's images, as Kumagai and Oba's point charges (Phys. Rev. B 89, 195205) in the crystal's calculated static permittivity. Bader charges are from critic2, with the smooth valence density summed in the whole density's basins, so they can differ from all-electron ones. The warm-ups start from neutral atoms' density, which in a charged cell draws a harmless warning from VASP's mixer (BRMIX).", "definitions": "A positive shift is to a higher binding energy. It's that between two peaks of one sample, with one Fermi level, in the limit of few defects. A defect that moves the Fermi level also moves all the peaks together, which isn't counted. A charged defect's own potential is counted, with no screening by free carriers or by a nearby defect of the other sign. The initial-state part is from the Kohn–Sham core level in the ground state, and the screening part is the rest, which is negative where the electrons screen the hole better than at the reference. The final state is the one that an SCF with a closed shell reached, and there are no satellites, widths or intensities. Few atoms lie beside a dilute defect, so a shift doesn't show that its peak could be seen. A small v is a vacancy.", "lab_check": "This method missed its lab check, whose mark was a mean miss of 25%. On 36 shifts of a host's atom with one or two known bonds changed, r²SCAN's mean miss was 0.63 eV, or 56% of the measured shifts' mean size (59% in HSE06 and 52% in PBEsol). Of the 34 that were measured at 0.3 eV or more, it gave 33 the right sign and 1 almost no shift, but it gave the smaller shift of Si–H in silicon the wrong sign. All are lines of O, C, Si, Ge or As, so no metal's line was checked, and none was measured at a lone defect in a bulk crystal. They are of the same bond at a surface, at an interface or in a film, where its strain, screening and charge differ. Our shift was too large in 13 of the 14 where our defect was charged (mostly O–H), and too small in 15 of the 22 where it was neutral. On 6 shifts between two forms of a guest, mostly in heavily doped or implanted samples, r²SCAN's mean miss was 2.55 eV (89%), with every sign right. Most of that miss is from two shifts in SiO₂ between forms of opposite charge, which it made about 2.5 times too large.", "known_error": "In our tests in r²SCAN, a cell about twice as large moved 35 shifts at 16 charged defects by a mean 0.02 eV (1.5% of their mean size) and at most 0.08, and 12 shifts at 6 neutral ones by a mean 0.04 eV (6%) and at most 0.15, at a deep defect in silicon. A cutoff of 600 eV with harder PAW files for the light elements moved 20 shifts by a mean 0.01 eV (0.7%). Like atoms' core levels in the perfect cells differ by up to 0.04 eV, and mostly by under 0.01, so a shift of under 0.1 eV means little. Searching 61 defects again, with three times the random moves, found a lower state at 7 of their 183 stable charges (4%).", "notes": ["In our tests on a few gas molecules, this PAW file for Hf, with its frozen core, made Hf 4f shifts from the HfO₂ molecule's line about 0.3 eV (19%) larger than all-electron ΔSCF's in PySCF."], "lines": [{"line": "Hf 4f", "atom": "Hf1", "which": "the defect's own Hf", "neighbours_in_r²SCAN": "7 O at 2.06 to 2.23 Å", "Bader_charge_in_r²SCAN_e": 2.65, "against": "the line of Hf_Zr(0) in the same crystal", "shift_eV": {"r²SCAN": -0.17, "HSE06": -0.17, "PBEsol": -0.17}, "agreement_between_methods": "The three methods agree on the sign. They span 0.00 eV, or 0% of their mean size.", "parts_in_r²SCAN_eV": {"initial_state": -0.17, "screening": 0.0}, "alignment_and_images_included_in_r²SCAN_eV": -0.21, "reference_sites_in_r²SCAN": [{"neighbours": "7 O at 2.04 to 2.25 Å", "Bader_charge_e": 2.65}]}, {"line": "Y 3d", "atom": "Y2", "which": "the defect's own Y", "neighbours_in_r²SCAN": "7 O at 2.17 to 2.35 Å", "Bader_charge_in_r²SCAN_e": 2.23, "against": "the line of Y_Zr(-1) in the same crystal", "shift_eV": {"r²SCAN": 0.02, "HSE06": 0.02, "PBEsol": 0.02}, "agreement_between_methods": "The three methods agree that it's within 0.1 eV of zero. They span 0.00 eV.", "parts_in_r²SCAN_eV": {"initial_state": 0.02, "screening": 0.0}, "alignment_and_images_included_in_r²SCAN_eV": 0.0, "reference_sites_in_r²SCAN": [{"neighbours": "7 O at 2.17 to 2.36 Å", "Bader_charge_e": 2.23}]}, {"line": "O 1s", "atom": "O9", "which": "the O whose bonds the defect changes most, or one of several such, which is on or near a site of its own, 2.2 Å from the nearest part of the defect", "neighbours_in_r²SCAN": "2 Zr at 2.14 to 2.22 Å, 1 Hf at 2.18 Å and 1 Y at 2.25 Å", "Bader_charge_in_r²SCAN_e": -1.37, "against": "the line of O on the same kind of site in the perfect crystal", "shift_eV": {"r²SCAN": -0.27, "HSE06": -0.29, "PBEsol": -0.26}, "shift_from_the_mean_line_of_all_its_sites_eV": {"r²SCAN": -0.04, "HSE06": -0.05, "PBEsol": -0.03}, "agreement_between_methods": "The three methods agree on the sign. They span 0.03 eV, or 11% of their mean size.", "parts_in_r²SCAN_eV": {"initial_state": -0.37, "screening": 0.1}, "alignment_and_images_included_in_r²SCAN_eV": -0.22, "reference_sites_in_r²SCAN": [{"is_this_atom's": true, "share": 0.5, "neighbours": "4 Zr at 2.15 to 2.27 Å", "Bader_charge_e": -1.36, "shift_from_the_mean_eV": 0.22}, {"share": 0.5, "neighbours": "3 Zr at 2.05 to 2.16 Å", "Bader_charge_e": -1.3, "shift_from_the_mean_eV": -0.22}]}], "structure_in_r²SCAN": {"shape": "One Hf lies on a 7-fold site of Zr, with 7 O at 2.06 to 2.23 Å. One Y lies on a 7-fold site of Zr, with 7 O at 2.17 to 2.35 Å. Those two atoms are 4.01 Å apart.", "largest_force_eV_per_Å": 0.03, "triplet_above_the_closed_shell_at_this_structure_and_k_point_eV": 4.26, "nearest_and_most_shifted_atoms": {"columns": "atom, x, y and z (Å from the defect's middle), Bader charge (e), and initial-state shift (eV; Hf 4f, O 1s, Y 3d and Zr 3d) from its own site in the perfect crystal, or for one of the defect's own atoms from its reference", "rows": ["Hf1 -0.209 -1.505 1.309 +2.65 -0.17", "Y2 0.209 1.505 -1.309 +2.23 +0.02", "O3 -1.424 -2.999 2.038 -1.30 -0.20", "O4 -1.922 -0.392 1.013 -1.31 -0.17", "O5 -0.986 -2.184 -0.572 -1.31 -0.18", "O6 0.424 -0.022 2.730 -1.36 -0.17", "O7 1.345 -2.650 0.335 -1.36 -0.18", "O8 -1.621 0.388 -1.668 -1.31 -0.44", "O9 0.923 -0.037 0.168 -1.37 -0.37", "O10 -1.018 3.137 -0.550 -1.31 -0.53", "O11 0.906 -2.543 2.945 -1.36 -0.14", "O12 -0.599 2.242 -3.310 -1.31 -0.40", "O13 1.851 2.711 -2.367 -1.37 -0.40", "O14 1.372 -0.082 -2.568 -1.36 -0.26", "O15 1.392 2.630 0.384 -1.37 -0.37", "Zr16 -2.285 1.099 -3.529 +2.65 -0.25", "Zr17 -2.722 -1.079 -0.897 +2.65 -0.28", "O18 -3.929 -0.020 -2.551 -1.36 -0.27"]}, "references": {"Hf_Zr(0)": "One Hf lies on a 7-fold site of Zr, with 7 O at 2.04 to 2.25 Å.", "Y_Zr(-1)": "One Y lies on a 7-fold site of Zr, with 7 O at 2.17 to 2.36 Å."}, "primitive_cell_Å": ["5.1534 0.0000 -0.0098", "0.0000 5.2249 0.0000", "-0.8617 0.0000 5.2606"], "supercell_matrix": [[-1, -2, -1], [1, -2, 1], [-2, 1, 1]], "nearest_image_Å": 12.5}, "run_times": ["r²SCAN relaxation in VASP, with core levels and a triplet's single point, 3 runs (144 atoms): 529 to 946 s each on 16 vCPUs (AMD EPYC, Intel Xeon).", "r²SCAN relaxation of the perfect cell in VASP, with core levels and Bader charges (144 atoms): 405 s on 16 vCPUs (AMD EPYC).", "r²SCAN single point in VASP, and its Bader charges in critic2, 4 runs (144 atoms): 200 to 312 s each on 16 vCPUs (AMD EPYC, Intel Xeon).", "r²SCAN single points without a core hole and with each, in VASP, from a semilocal warm-up, 4 runs (144 atoms): 525 to 1,394 s each on 16 vCPUs (AMD EPYC, Intel Xeon).", "HSE06 single point without a core hole, in VASP, from a semilocal warm-up, 4 runs (144 atoms): 1,072 to 1,439 s each on 16 vCPUs (AMD EPYC, Intel Xeon).", "HSE06 single point with a core hole, in VASP, from a semilocal warm-up, 7 runs (144 atoms): 1,145 to 1,609 s each on 16 vCPUs (AMD EPYC, Intel Xeon).", "PBEsol single points without a core hole and with each, in VASP, from a semilocal warm-up, 4 runs (144 atoms): 236 to 879 s each on 16 vCPUs (AMD EPYC, Intel Xeon).", "PBEsol single point without a core hole, in VASP, from a semilocal warm-up (144 atoms): 140 s on 16 vCPUs (AMD EPYC)."]}